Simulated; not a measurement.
{"formula": "Zr2Cu3Ga", "space_group": "Fmmm", "property": "Bader charges", "method": {"name": "r²SCAN, with Bader's analysis of the density", "program": "our DFT code", "known_error": "In our tests on over 100 crystals, our DFT code's and VASP's mean charges of an element differed by 0.01 e in the median, and by about 0.3 e at most, in perchlorates, where our DFT code's match a calculation with all the electrons."}, "notes": ["A Bader charge is not an oxidation state: in a salt it's usually smaller, and in an alloy it also counts how the atoms share the space.", "Our own script averages the atoms' charges, and gives any maximum of the density on a bond between two like atoms of a non-metal or metalloid to those atoms.", "Electrons between the atoms, as in an electride, count as an atom's unless the density has a maximum there."], "values": {"mean_charges_e": {"Zr": 1.41, "Cu": -0.71, "Ga": -0.68}, "mean_basin_volumes_Å3": {"Zr": 14.6, "Cu": 16.0, "Ga": 17.7}}, "structure": {"cell": {"a": 6.001, "b": 8.542, "c": 14.799}, "sites": [["Zr", "8f", 0.25, 0.25, 0.25], ["Zr", "8g", 0.2423, 0, 0], ["Cu", "8i", 0, 0, 0.1665], ["Cu", "16m", 0, 0.2505, 0.0831], ["Ga", "8i", 0, 0, 0.3339]], "relaxed_in": "r²SCAN", "starting_structure": "a calculated one from the Alexandria database"}, "ground_state": {"method": "r²SCAN", "program": "our DFT code", "energy_above_hull_meV_per_atom": 73, "magnetic_order": "none"}, "run_times": {"this_property": ["Our DFT code, r²SCAN single point with Bader charges (12 atoms, 504 k-points): 23 s on 16 vCPUs (AMD EPYC)."]}}